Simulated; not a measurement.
{"formula": "RbTl2ScF6", "space_group": "P2_1/c", "property": "spin–orbit splittings at the band edges", "method": {"name": "r²SCAN with spin–orbit coupling", "program": "dft", "known_error": "In our tests on 11 semiconductors with no atom heavier than tellurium, r²SCAN's split-off energies were typically 5% under the measured ones (in Carrier and Wei, arXiv:cond-mat/0403409), while its gaps are usually too narrow, and its spin splittings have had only one test against measurement (Sakano et al., arXiv:1205.3005)."}, "notes": ["The bands, and so the gap, were made self-consistent with spin–orbit coupling, with no atom moved.", "The crystal has an inversion, which with time reversal keeps every level twofold, so no band's spins are split.", "The remaining notes are on the crystal's structure and ground state.", "The gap of a halide in r²SCAN is typically 25 to 35% too narrow, by our tests.", "With spin–orbit coupling a gap in r²SCAN is usually too narrow, so it needn't be nearer the real one than the gap without."], "values": {"r²SCAN_gap_without_the_coupling_eV": 5.03, "r²SCAN_gap_with_the_coupling_eV": 4.81, "valence_top_at": "Γ", "conduction_bottom_at": "Γ", "valence_spin_splitting_meV": 0, "valence_spin_splitting_coefficient_α_eV_Å": 0, "conduction_spin_splitting_meV": 0, "conduction_spin_splitting_coefficient_α_eV_Å": 0}, "structure": {"cell": {"a": 6.091, "b": 6.909, "c": 11.035, "beta": 123.63}, "sites": [["Rb", "2a", 0, 0, 0], ["Tl", "4e", 0.2229, 0.0411, 0.7335], ["Sc", "2d", 0.5, 0, 0.5], ["F", "4e", 0.2058, 0.152, 0.4909], ["F", "4e", 0.2546, 0.7307, 0.9272], ["F", "4e", 0.3637, 0.0742, 0.2922]], "relaxed_in": "r²SCAN", "starting_structure": "a calculated one from the Alexandria database"}, "ground_state": {"method": "r²SCAN", "program": "dft", "energy_above_hull_meV_per_atom": 12, "magnetic_order": "none"}, "notes_on_the_results": {"notes": ["Without the coupling, the valence edge at Γ has three levels within 145 meV. With it, the second pair of levels there lies 86 meV lower than the first, and the third 144 meV lower. The closest fit to one threefold level has a split-off energy of under 1 meV. That doesn't count as a value, since unrelated levels can fit so small an energy by chance.", "Without the coupling, the conduction edge isn't a threefold level that lies clear of the other bands, so it gets no split-off energy."]}, "run_times": {"this_property": ["r²SCAN+SOC single point with band energies (20 atoms, 24 k-points, with a search for the band edges over many further k-points): 13 s on 16 vCPUs (AMD EPYC)."]}}